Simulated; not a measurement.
{"formula": "FeAu2CrS4", "space_group": "P-3m1", "property": "Bader charges", "method": {"name": "r²SCAN, with Bader's analysis of the density", "program": "our DFT code", "known_error": "In our tests on over 100 crystals, our DFT code's and VASP's mean charges of an element differed by 0.01 e in the median, and by about 0.3 e at most, in perchlorates, where our DFT code's match a calculation with all the electrons."}, "notes": ["Sites are numbered by element in the order of the structure's list, and are given only where an element's atoms differ by 0.05 e or more.", "A Bader charge is not an oxidation state: in a salt it's usually smaller, and in an alloy it also counts how the atoms share the space.", "Our own script averages the atoms' charges, and gives any maximum of the density on a bond between two like atoms of a non-metal or metalloid to those atoms.", "The values leave out spin–orbit coupling.", "The remaining notes are on the crystal's structure and ground state.", "r²SCAN's large moments can open a gap in a chalcogenide or pnictide of Fe, Co or Ni that is really a metal, as FeSe is, though a real gap may also be over twice as wide.", "r²SCAN can choose the wrong magnetic order, or give one to a crystal that really has none."], "caution": "The crystal's structure or ground state is in some doubt; see the notes after the results.", "structure": {"cell": {"a": 3.422, "c": 14.234}, "sites": [["Fe", "1a", 0, 0, 0], ["Au", "2d", "1/3", "2/3", 0.245], ["Cr", "1b", 0, 0, 0.5], ["S", "2d", "1/3", "2/3", 0.0835], ["S", "2d", "1/3", "2/3", 0.4075]], "relaxed_in": "r²SCAN", "starting_structure": "a calculated one from the Open Quantum Materials Database"}, "values": {"mean_charges_e": {"Fe": 1.01, "Au": 0.18, "Cr": 1.41, "S": -0.69}, "charges_of_unlike_sites_e": {"S1": -0.58, "S2": -0.8}, "mean_basin_volumes_Å3": {"Fe": 9.4, "Au": 24.1, "Cr": 9.2, "S": 19.4}}, "ground_state": {"method": "r²SCAN", "program": "our DFT code", "energy_above_hull_meV_per_atom": 35, "magnetic_order": "antiferromagnetic"}, "notes_on_the_results": {"notes": ["The remaining notes are on the crystal's structure and ground state.", "In its magnetic order, a distortion strains the crystal by up to 0.3% and shifts atoms by up to 0.02 Å, which is averaged out in the structure that is given."]}, "run_times": {"this_property": ["Our DFT code, r²SCAN single point with Bader charges (16 atoms, 140 k-points, spin-polarised): 89 s on 16 vCPUs (Intel Xeon)."]}}